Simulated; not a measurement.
{"formula": "SrAg3Ga2", "space_group": "C2/m", "property": "Bader charges", "method": {"name": "r²SCAN, with Bader's analysis of the density", "program": "our DFT code", "known_error": "In our tests on over 100 crystals, our DFT code's and VASP's mean charges of an element differed by 0.01 e in the median, and by about 0.3 e at most, in perchlorates, where our DFT code's match a calculation with all the electrons."}, "notes": ["Sites are numbered by element in the order of the structure's list, and are given only where an element's atoms differ by 0.05 e or more.", "A Bader charge is not an oxidation state: in a salt it's usually smaller, and in an alloy it also counts how the atoms share the space.", "Our own script averages the atoms' charges, and gives any maximum of the density on a bond between two like atoms of a non-metal or metalloid to those atoms.", "Electrons between the atoms, as in an electride, count as an atom's unless the density has a maximum there."], "structure": {"cell": {"a": 16.536, "b": 4.379, "c": 7.873, "beta": 115.69}, "sites": [["Sr", "4i", 0.1524, 0, 0.0707], ["Ag", "4i", 0.0343, 0, 0.3628], ["Ag", "4i", 0.3175, 0, 0.5599], ["Ag", "4i", 0.4062, 0, 0.3255], ["Ga", "4i", 0.1893, 0, 0.6735], ["Ga", "4i", 0.4826, 0, 0.8308]], "relaxed_in": "r²SCAN", "starting_structure": "a calculated one from the Alexandria database"}, "values": {"mean_charges_e": {"Sr": 1.4, "Ag": -0.35, "Ga": -0.18}, "charges_of_unlike_sites_e": {"Ag1": -0.31, "Ag2": -0.37, "Ag3": -0.37}, "mean_basin_volumes_Å3": {"Sr": 20.5, "Ag": 21.6, "Ga": 21.6}}, "ground_state": {"method": "r²SCAN", "program": "our DFT code", "energy_above_hull_meV_per_atom": 61, "magnetic_order": "none"}, "run_times": {"this_property": ["Our DFT code, r²SCAN single point with Bader charges (12 atoms, 384 k-points): 24 s on 16 vCPUs (AMD EPYC)."]}}